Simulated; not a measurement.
{"formula": "Ba2MnO4", "space_group": "Pnma", "property": "orbital make-up of the electronic states", "method": {"name": "r²SCAN+U (U = 1.7 eV on Mn), with Löwdin's projections of the states", "program": "our DFT code", "known_error": "In our tests on eleven compounds of Cr to Ni, VASP's U, which acts on other orbitals than our DFT code's, gave the d states 1 to 9 points more of the valence edge, in one made the lowest empty state another band's, and moved the d states' centre up by up to 0.4 eV and the anion's p down by up to 0.6 in the five where those were compared, while another choice of orbitals often changes a share by 10 to 60% of itself."}, "notes": ["Our DFT code projects the states on free atoms' orbitals, made orthogonal by Löwdin's method, and our own script averages over energy, so counts and shares are approximate.", "A shell's centre is the mean energy of the middle 80% of its filled states, over all its element's atoms, and its marks are the means around their 10% and 90% points. Its count includes its share of the bonds, so a formally empty shell has one too.", "What a shell has below the lowest energy that is counted, as in the 2s bands of N, O and F, is left out, so its count can be short.", "Energies are from the valence-band top, and states are counted down to −12 eV, or −17 for Ba 5p. A shell may have gaps between its marks, so its centre is a mean and needn't be a level. Weight in a distant band can pull a mark far out, and the centre too.", "The U lowers the filled states of the shell that it acts on and raises the empty ones, so these figures depend on its size.", "The shares of the highest filled and the lowest empty state are means over any states that are degenerate with them. Those within 0.3 eV can differ, since a flatter band nearby can outweigh that state.", "The rest of the states lies in shells that aren't named, such as most elements' outer s, or in no orbital, as between the atoms. Most metals' empty p shells aren't projected on, so their neighbours' counts and shares take in part of that weight.", "The empty d shell of Ba is projected on for the shares, and not for the counts.", "The d shell of Ba is wide enough to take in part of the neighbours' states, so its weight in the filled states can be too high.", "These states are calculated without spin–orbit coupling, which would split Ba 5p.", "The remaining notes are on the crystal's structure and ground state.", "In our tests on oxides, the gap in r²SCAN with a U missed measured ones by 0.5 eV on average, and was about as often too wide as too narrow.", "r²SCAN+U can choose the wrong magnetic order, or give one to a crystal that really has none."], "caution": "The crystal's structure or ground state is in some doubt; see the notes after the results.", "values": {"filled_shells": {"Ba 5p": {"electrons_per_atom": 5.9, "centre_eV": -12.01, "lower_mark_eV": -12.4, "upper_mark_eV": -11.1}, "Mn 3d": {"electrons_per_atom": 4.9, "centre_eV": -4.18, "lower_mark_eV": -5.7, "upper_mark_eV": -0.7}, "O 2p": {"electrons_per_atom": 5.1, "centre_eV": -3.13, "lower_mark_eV": -4.8, "upper_mark_eV": -1.5}}, "shares_within_0.3_eV_of_the_valence_band_top_percent": {"O 2p": 57, "Mn 3d": 36, "Ba 5d": 4, "the rest": 4}, "shares_within_0.3_eV_of_the_conduction_band_bottom_percent": {"Mn 3d": 51, "O 2p": 38, "Ba 5d": 5, "the rest": 6}, "shares_of_the_highest_filled_state_percent": {"O 2p": 58, "Mn 3d": 35, "Ba 5d": 4, "the rest": 3}, "shares_of_the_lowest_empty_state_percent": {"Mn 3d": 50, "O 2p": 36, "Ba 5d": 8, "the rest": 5}}, "structure": {"cell": {"a": 7.671, "b": 5.786, "c": 10.495}, "sites": [["Ba", "4c", -0.0003, 0.25, 0.1977], ["Ba", "4c", 0.1417, 0.25, 0.5826], ["Mn", "4c", 0.2119, 0.25, 0.9246], ["O", "4c", 0.3243, 0.25, 0.0789], ["O", "4c", 0.4831, 0.25, 0.6082], ["O", "8d", 0.2014, 0.5, 0.3582]], "relaxed_in": "r²SCAN+U (U = 1.7 eV on Mn)", "starting_structure": "a guess, made by putting other elements into another crystal's structure, and relaxing or resizing it with learned potentials"}, "ground_state": {"method": "r²SCAN+U", "program": "our DFT code", "energy_above_hull_meV_per_atom": 89, "magnetic_order": "antiferromagnetic"}, "notes_on_the_results": {"notes": ["The highest energy at which Ba 5p holds most of the states is −11.59 eV, and the next band begins 5.70 eV above that.", "The remaining notes are on the crystal's structure and ground state.", "Another structure of this formula, one from the Materials Project in space group I4/mmm, lies 62 meV per atom below the crystal.", "The electrons with a U may settle in several states, and this is the lowest that a search found in this cell."]}, "run_times": {"this_property": ["Our DFT code, r²SCAN+U single point with density of states, 2 runs (28 atoms, 60 k-points, 480-point k-mesh for the density of states, spin-polarised): 9.3 to 12 min each on 16 vCPUs (Intel Xeon).", "Of these, the runs added for the analysis of the shells (methods run: r²SCAN+U) used 2.5 vCPU-hours.", "Of these, the runs added for the analysis of the band edges (methods run: r²SCAN+U) used 3.1 vCPU-hours.", "A calculation may also rest on runs that weren't added for it."]}}